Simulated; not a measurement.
{"material": "amorphous SiO₂/largely crystalline HfO₂ with an oxide layer of 50% Ca and 50% Sn", "family": "dipole layers between amorphous silica and largely crystalline hafnia", "design": {"dopant": "Sn", "codopant": "Ca", "share": 50}, "added_cations_1e14_per_cm2": {"Ca": 3.63, "Sn": 3.63}, "method": "Learned potentials made this structure. NEP89 quenched the two films, and PET-MAD relaxed them, and then, with every mass set to 25 u, melted the middle of the stack at 5000 K, held it at 3200 K for 4.5 ps, cooled it to 1400 K in 9 ps and then to 100 K, and relaxed it. r²SCAN at 500 eV (PAW, Γ point, dipole correction) then relaxed it for up to 12 steps, towards 0.12 eV/Å. Atoms tagged 0 stayed where the potentials put them, and those tagged 2 moved as one body. The undoped stacks' and crystalline oxides' values were calculated beforehand in the DFT code, with the same PAW files. A threshold shift is the vacuum step of a blank, which is the same stack with a layer of HfO₂, less this stack's.", "check_against_measurements": "This method missed its check: for six elements, differences between mean shifts were 0.32 V off, where 0.25 was allowed and predicting no change gives 0.44. That supports a large change's direction, and not its size. The other quantities are unchecked. No measured shift was compared for Ca. No measured shift was compared for Sn.", "limits": "There is no silicon channel, gate metal or fixed charge, and the layer was put at the interface by hand. The potentials have no explicit long-range electrostatics. PET-MAD's energies favour large dipoles more than r²SCAN's do, so it probably exaggerates differences between layers. The slab's free faces can set its gap. The melt's height is fixed by an assumed volume for each oxide, which the added thickness mostly repeats.", "note": "This is one small glass. Its step scatters from glass to glass by 0.6 to 1.2 V, depending on the layer, so only the mean of many is a prediction. A state's shares are as the DFT code divides it among the atoms, and another division would give other shares.", "zero_of_the_shifts": "The blank only adds HfO₂ to HfO₂, which should shift nothing, yet its vacuum step lies 0.26 ± 0.05 V from that of the stack with no layer, for an unknown cause. So the zero of these shifts is unsure by about that much, and those from the blank were mostly more negative than the measured ones.", "threshold_shift_of_all_cells_V": {"mean": -0.522, "standard_error": 0.074, "cells": 123, "mean_from_the_stack_with_no_layer": -0.273}, "r2SCAN": {"vacuum_step_hafnia_less_silica_eV": -1.525, "slab_gap_eV": 3.197, "highest_filled_state_shares": {"O": 0.95, "Si": 0.04, "Hf": 0.0, "Ca": 0.02, "Sn": 0.0}, "lowest_empty_state_shares": {"O": 0.56, "Si": 0.04, "Hf": 0.04, "Ca": 0.03, "Sn": 0.34}, "threshold_shift_V": 0.097, "largest_force_left_eV_per_angstrom": 0.111, "dopants": {"Ca": {"effective_coordination_number": 4.12, "oxygen_bond_angstrom": 2.333, "share_of_its_oxygens_on_Si": 0.5, "share_of_its_oxygens_on_Hf": 0.5}, "Sn": {"effective_coordination_number": 4.88, "oxygen_bond_angstrom": 2.009, "share_of_its_oxygens_on_Si": 0.32, "share_of_its_oxygens_on_Hf": 0.68}}, "Si_O_Si_bridges": 41, "oxygens_on_one_Si": 14, "O_O_bonds": 0}, "structure_from_the_learned_potentials": {"cell_angstrom": [10.5, 10.5, 29.0], "elements": "O Si Si Si O O O Si O O O Si Si O Si O Si Si Si O Si O O Si O O O Si Si O O O O O Si O O Si O O Si O O O O Si O O Si O O O O Si O Si O O O Si Si O O Si O O O O O O O O O O O O O O O Hf O O O Hf O O O Hf O O Hf O Hf O O O O Hf O O O Hf O O Hf O O Hf Hf Hf O O O Hf O Hf O O O O O Hf Hf Hf Hf O O O Hf Hf O O Hf O O O Hf Hf Hf O Hf O O O O O Ca O O Ca Ca O Sn O O O Ca O Sn Sn Sn O O O", "tags": "00111100000110111001000110100110001110100111110011010100111110001101111012212111111212121221211121122221122121122121221212122111122212221121222111111111111111111111", "positions_angstrom": [[3.377, 3.662, 5.882], [4.443, 4.417, 6.866], [7.251, 6.661, 9.042], [4.539, 1.205, 14.232], [6.543, 4.821, 18.503], [2.59, 6.32, 11.687], [4.053, 10.207, 8.33], [3.452, 9.07, 7.327], [10.32, 10.194, 5.695], [0.429, 7.787, 6.978], [9.6, 4.135, 7.193], [3.272, 10.228, 11.999], [5.117, 0.203, 9.442], [0.727, 4.237, 5.238], [5.452, 3.668, 12.554], [5.385, 1.809, 9.335], [1.577, 7.546, 11.392], [1.226, 7.245, 8.327], [0.24, 4.218, 8.312], [4.044, 5.563, 17.821], [5.361, 7.169, 6.81], [0.87, 9.965, 8.15], [9.397, 2.346, 5.204], [7.929, 9.422, 9.92], [0.676, 1.297, 10.015], [4.699, 8.564, 6.423], [8.928, 3.902, 16.845], [9.644, 3.925, 5.606], [10.428, 0.563, 8.825], [2.484, 8.872, 11.717], [9.102, 10.408, 9.436], [4.219, 6.012, 6.743], [7.773, 5.666, 7.837], [6.551, 6.678, 5.818], [1.767, 2.001, 10.938], [4.89, 3.867, 11.011], [10.06, 3.68, 9.616], [0.819, 9.331, 6.65], [6.072, 0.726, 14.514], [2.749, 7.837, 8.165], [1.814, 3.294, 6.084], [8.248, 7.946, 9.306], [4.439, 2.64, 13.359], [3.976, 10.389, 13.438], [5.396, 5.185, 13.19], [5.077, 5.258, 19.043], [6.019, 4.172, 6.473], [0.948, 5.666, 8.423], [8.329, 2.378, 13.062], [6.523, 9.966, 9.287], [9.992, 1.498, 7.572], [0.302, 7.524, 12.457], [1.41, 1.772, 5.674], [4.399, 3.049, 9.671], [2.364, 9.515, 6.199], [7.235, 5.285, 6.328], [8.476, 6.415, 13.488], [2.987, 2.395, 10.004], [0.936, 7.686, 9.895], [10.178, 3.769, 11.201], [9.921, 6.21, 12.868], [4.112, 3.984, 8.39], [5.928, 7.349, 8.338], [10.37, 1.303, 5.99], [6.776, 6.005, 10.392], [1.193, 3.348, 11.654], [1.483, 3.366, 7.682], [8.382, 0.836, 13.509], [4.476, 10.373, 10.909], [9.822, 5.274, 11.563], [2.223, 0.95, 12.038], [8.346, 4.826, 5.211], [1.176, 2.706, 15.19], [3.292, 5.28, 21.978], [10.29, 0.029, 21.975], [8.49, 1.505, 20.144], [6.79, 7.807, 21.788], [8.607, 3.923, 19.614], [0.347, 5.436, 13.977], [3.136, 8.214, 19.586], [1.744, 6.68, 20.158], [1.321, 10.312, 16.716], [7.625, 8.667, 14.784], [10.291, 3.806, 23.364], [1.421, 1.372, 20.193], [8.539, 2.512, 23.735], [10.082, 8.344, 17.649], [1.541, 1.143, 22.258], [3.372, 0.964, 18.288], [5.04, 7.765, 23.743], [3.292, 3.805, 23.361], [4.966, 6.562, 20.022], [5.042, 1.142, 22.258], [1.064, 5.296, 16.444], [8.94, 0.018, 16.858], [8.79, 3.228, 14.355], [3.289, 2.554, 21.774], [0.05, 10.373, 18.197], [5.117, 1.412, 20.141], [1.545, 4.952, 23.795], [3.291, 0.027, 21.972], [8.541, 6.398, 22.275], [1.54, 2.512, 23.728], [10.361, 5.826, 18.685], [1.833, 5.236, 18.28], [8.541, 10.209, 23.792], [10.292, 5.282, 21.982], [7.215, 8.627, 19.932], [10.29, 9.062, 23.37], [2.105, 1.689, 16.625], [2.277, 7.265, 17.83], [5.041, 2.511, 23.73], [10.283, 2.558, 21.777], [6.645, 6.785, 14.146], [5.041, 4.951, 23.793], [10.388, 7.658, 19.613], [10.282, 7.809, 21.789], [8.538, 7.766, 23.75], [9.034, 9.361, 19.742], [6.79, 2.555, 21.775], [4.71, 3.871, 19.786], [8.54, 1.145, 22.26], [6.863, 2.729, 19.637], [5.043, 6.394, 22.271], [6.792, 3.804, 23.363], [6.523, 1.624, 17.983], [5.134, 9.294, 20.017], [1.364, 9.186, 19.508], [5.154, 0.102, 18.476], [3.291, 9.06, 23.367], [6.793, 5.28, 21.98], [1.542, 10.208, 23.789], [10.281, 2.771, 19.739], [5.04, 10.207, 23.79], [1.538, 7.766, 23.742], [8.543, 4.953, 23.796], [8.472, 5.389, 18.101], [3.1, 2.486, 19.622], [6.791, 9.06, 23.369], [1.46, 3.934, 19.851], [1.541, 6.395, 22.272], [6.792, 0.027, 21.975], [3.289, 7.805, 21.786], [8.315, 6.875, 19.881], [3.787, 1.434, 15.602], [6.864, 2.935, 12.613], [4.893, 6.65, 11.213], [4.105, 8.899, 17.756], [2.908, 7.088, 14.997], [7.876, 1.795, 16.101], [2.66, 5.277, 13.736], [7.798, 9.446, 11.517], [7.038, 9.848, 13.28], [2.615, 3.336, 17.767], [8.315, 6.695, 16.578], [5.86, 8.129, 12.952], [0.953, 7.614, 15.96], [6.766, 9.046, 18.007], [4.0, 7.273, 16.602], [8.231, 8.674, 16.699], [10.319, 4.084, 15.426], [9.224, 2.627, 11.762], [5.735, 6.822, 15.855], [0.168, 1.892, 17.957]]}, "structure_after_r2SCAN": {"cell_angstrom": [10.5, 10.5, 29.0], "elements": "O Si Si Si O O O Si O O O Si Si O Si O Si Si Si O Si O O Si O O O Si Si O O O O O Si O O Si O O Si O O O O Si O O Si O O O O Si O Si O O O Si Si O O Si O O O O O O O O O O O O O O O Hf O O O Hf O O O Hf O O Hf O Hf O O O O Hf O O O Hf O O Hf O O Hf Hf Hf O O O Hf O Hf O O O O O Hf Hf Hf Hf O O O Hf Hf O O Hf O O O Hf Hf Hf O Hf O O O O O Ca O O Ca Ca O Sn O O O Ca O Sn Sn Sn O O O", "tags": "00111100000110111001000110100110001110100111110011010100111110001101111012212111111212121221211121122221122121122121221212122111122212221121222111111111111111111111", "positions_angstrom": [[3.377, 3.662, 5.882], [4.443, 4.417, 6.866], [7.247, 6.655, 9.037], [4.474, 1.121, 14.22], [6.244, 4.499, 18.431], [2.606, 6.234, 11.598], [4.053, 10.207, 8.33], [3.452, 9.07, 7.327], [10.32, 10.194, 5.695], [0.429, 7.787, 6.978], [9.6, 4.135, 7.193], [3.278, 10.156, 11.953], [5.134, 0.195, 9.423], [0.727, 4.237, 5.238], [5.478, 3.539, 12.518], [5.378, 1.805, 9.335], [1.59, 7.468, 11.371], [1.226, 7.245, 8.327], [0.24, 4.218, 8.312], [3.758, 5.192, 17.729], [5.361, 7.169, 6.81], [0.87, 9.965, 8.15], [9.397, 2.346, 5.204], [7.914, 9.414, 9.915], [0.683, 1.285, 10.016], [4.699, 8.564, 6.423], [8.658, 3.647, 16.759], [9.644, 3.925, 5.606], [10.428, 0.563, 8.825], [2.482, 8.799, 11.717], [9.12, 10.393, 9.482], [4.219, 6.012, 6.743], [7.773, 5.666, 7.837], [6.551, 6.678, 5.818], [1.78, 1.967, 10.938], [4.835, 3.844, 11.026], [10.083, 3.638, 9.616], [0.819, 9.331, 6.65], [5.996, 0.65, 14.556], [2.749, 7.837, 8.165], [1.814, 3.294, 6.084], [8.242, 7.939, 9.307], [4.431, 2.573, 13.37], [4.011, 10.291, 13.379], [5.574, 5.02, 13.204], [4.769, 4.89, 18.963], [6.019, 4.172, 6.473], [0.948, 5.666, 8.423], [8.236, 2.197, 12.98], [6.547, 9.988, 9.228], [9.992, 1.498, 7.572], [0.344, 7.367, 12.463], [1.41, 1.772, 5.674], [4.387, 3.038, 9.662], [2.364, 9.515, 6.199], [7.235, 5.285, 6.328], [8.48, 6.454, 13.505], [2.976, 2.379, 9.991], [0.922, 7.674, 9.895], [10.153, 3.674, 11.205], [9.876, 6.11, 12.86], [4.112, 3.984, 8.39], [5.928, 7.349, 8.338], [10.37, 1.303, 5.99], [6.786, 5.954, 10.365], [1.195, 3.311, 11.675], [1.483, 3.366, 7.682], [8.308, 0.675, 13.496], [4.483, 10.318, 10.874], [9.727, 5.161, 11.57], [2.248, 0.898, 12.02], [8.346, 4.826, 5.211], [0.843, 2.391, 15.105], [2.983, 4.885, 21.922], [9.982, -0.366, 21.919], [8.19, 1.163, 20.091], [6.482, 7.412, 21.732], [8.296, 3.583, 19.494], [0.224, 5.24, 13.967], [2.889, 7.842, 19.545], [1.446, 6.302, 20.103], [1.121, 10.06, 16.677], [7.494, 8.577, 14.855], [9.983, 3.411, 23.308], [1.091, 0.965, 20.094], [8.231, 2.118, 23.679], [9.887, 8.058, 17.61], [1.232, 0.748, 22.201], [3.108, 0.662, 18.197], [4.732, 7.37, 23.687], [2.983, 3.41, 23.304], [4.62, 6.178, 19.961], [4.734, 0.747, 22.202], [0.76, 4.969, 16.453], [8.747, -0.22, 16.963], [8.508, 3.147, 14.255], [2.981, 2.159, 21.718], [-0.074, 10.106, 18.205], [4.822, 1.035, 20.089], [1.236, 4.558, 23.738], [2.982, -0.368, 21.916], [8.233, 6.003, 22.219], [1.232, 2.117, 23.672], [10.045, 5.5, 18.651], [1.54, 4.907, 18.269], [8.233, 9.814, 23.735], [9.983, 4.887, 21.926], [6.926, 8.303, 19.914], [9.982, 8.667, 23.314], [1.863, 1.438, 16.523], [2.013, 6.915, 17.784], [4.733, 2.116, 23.674], [9.975, 2.163, 21.72], [6.641, 6.636, 14.287], [4.733, 4.556, 23.737], [10.108, 7.333, 19.569], [9.974, 7.414, 21.733], [8.23, 7.371, 23.694], [8.751, 9.002, 19.738], [6.481, 2.16, 21.719], [4.413, 3.501, 19.712], [8.232, 0.75, 22.204], [6.564, 2.374, 19.576], [4.735, 5.999, 22.215], [6.484, 3.41, 23.307], [6.232, 1.297, 17.929], [4.811, 8.931, 19.98], [1.124, 8.814, 19.493], [4.864, -0.24, 18.422], [2.983, 8.666, 23.311], [6.485, 4.886, 21.924], [1.234, 9.813, 23.732], [9.967, 2.452, 19.688], [4.732, 9.812, 23.733], [1.23, 7.371, 23.686], [8.234, 4.558, 23.739], [8.164, 5.098, 18.025], [2.798, 2.125, 19.568], [6.483, 8.665, 23.313], [1.162, 3.571, 19.831], [1.233, 6.0, 22.216], [6.484, -0.368, 21.919], [2.98, 7.41, 21.73], [7.985, 6.542, 19.771], [3.569, 1.308, 15.5], [6.795, 2.642, 12.361], [4.961, 6.56, 11.304], [3.83, 8.56, 17.71], [2.655, 6.699, 14.94], [7.707, 1.535, 16.109], [2.493, 5.004, 13.521], [7.666, 9.398, 11.504], [6.928, 9.708, 13.304], [2.329, 3.019, 17.737], [8.032, 6.455, 16.457], [5.836, 7.95, 13.034], [0.675, 7.207, 15.87], [6.504, 8.759, 17.997], [3.72, 6.932, 16.55], [8.042, 8.453, 16.766], [10.066, 3.836, 15.346], [9.272, 2.484, 11.788], [5.485, 6.624, 15.849], [-0.081, 1.631, 17.905]]}, "run_times": ["melt and quench of 2 cells with the learned potential PET-MAD, 64 runs (164 atoms): 2,916 to 5,098 s each on 4 vCPUs (AMD EPYC, Intel Xeon).", "r²SCAN relaxation, 128 runs (164 atoms): 119 to 1,020 s each on 16 vCPUs (AMD EPYC, Intel Xeon).", "HSE06 single point, 2 runs (164 atoms): 821 to 843 s each on 16 vCPUs (Intel Xeon)."]}